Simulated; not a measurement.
{"formula": "Dy2Co2Al", "space_group": "Immm", "property": "plasma frequency and Fermi velocity", "method": {"name": "r²SCAN", "program": "Our DFT code and BoltzTraP2 26.3.1", "known_error": "In our tests on 28 metals, its plasma frequencies missed the measured ones by 13% in the median and were mostly too high, most of all in the magnets Fe and FeSn, at 1.7 and 2.6 times the measured."}, "notes": ["BoltzTraP2 interpolated the bands from 2414 irreducible k-points. The sums over the Fermi surface are at 300 K, without spin–orbit coupling. The plasma frequency is Drude's, unscreened. All electrons are taken to have one mean free path λ, which isn't calculated. Correlations that make electrons heavier are left out.", "These are the figures of the magnetic order that is given, and can change much with that order.", "The remaining notes are on the crystal's structure and ground state.", "Dy is calculated as trivalent, with its 4f electrons held in the core, so their moment and levels are left out. Its PAW file is pslibrary's, regenerated with an added f projector that was set by agreement with VASP.", "r²SCAN puts the magnetic metals Cr, Fe and Co too low in energy beside many of their compounds, so one that has been made can seem unstable, most of all where that element is among its competing phases.", "r²SCAN can give a metal moments that are too large, or that the real one lacks, and can choose the wrong order."], "caution": "The crystal's structure or ground state is in some doubt; see the notes after the results.", "values": {"plasma_frequency_eV": 2.38, "rms_fermi_velocity_1e5_m_per_s": 2.41, "resistivity_times_mean_free_path_1e-16_ohm_m2": 22.7, "lowest_plasma_frequency_eV": 2.24, "highest_plasma_frequency_eV": 2.55, "resistivity_times_mean_free_path_along_best_axis_1e-16_ohm_m2": 20.8, "resistivity_times_mean_free_path_along_worst_axis_1e-16_ohm_m2": 24.0}, "structure": {"cell": {"a": 4.111, "b": 5.319, "c": 8.46}, "sites": [["Dy", "4i", 0, 0, 0.2949], ["Co", "4g", 0, 0.2868, 0], ["Al", "2b", 0, 0.5, 0.5]], "relaxed_in": "r²SCAN", "starting_structure": "a calculated one from the Materials Project"}, "ground_state": {"method": "r²SCAN", "program": "our DFT code", "energy_above_hull_meV_per_atom": 6, "magnetic_order_without_4f_moments": "antiferromagnetic"}, "notes_on_the_results": {"notes": ["The plasma frequency is 2.55 eV along a, 2.33 along c and 2.24 along b, with a root mean square of 2.38.", "The resistivity times λ is 20.8 × 10⁻¹⁶ Ω m² along a, 23.5 along c and 24.0 along b, with a harmonic mean of 22.7.", "The remaining notes are on the crystal's structure and ground state.", "In its magnetic order, a distortion strains the crystal by up to 0.3% and shifts atoms by up to 0.02 Å, which is averaged out in the structure that is given."]}, "run_times": {"this_property": ["Our DFT code, r²SCAN single point with band energies, 11 runs (10 atoms, 576 k-points, spin-polarised): from 18 s (bands at 111 k-points) to 66 s (bands at 603 k-points) on 16 vCPUs (AMD EPYC), summing to 7.4 min.", "BoltzTraP2, band interpolation and Boltzmann transport, 4 runs (10 atoms, 16 bands): from 6 s (111 irreducible k-points) to 34 s (2,414 irreducible k-points) on 4 vCPUs (Intel Xeon), summing to 57 s.", "Together these used 2.0 vCPU-hours."]}}